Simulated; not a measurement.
{"material": "amorphous Hf₃₇La₃₁Al₂₅Si₇ oxide", "nominal_atomic_percent": {"Al": 9.19, "Hf": 13.6, "La": 11.4, "O": 63.24, "Si": 2.57}, "how_its_cells_were_made": "The learned potential PET-MAD-S 1.6 cooled 6 melts of about 99 atoms (starting temperature 4400 to 4500 K) at 96 to 99 K/ps, with its pressure corrected to DFT's, to 45% of their starting temperature, and then to 300 K in a few ps. VASP, in r²SCAN+rVV10 without spin, then relaxed each glass's atoms and volume at 0 K. Springs kept the hot anions from pairing. So fast a quench leaves more disorder than a real glass has, and the composition may really crystallise or unmix.", "cell": "Number 6 of 6. One cell's values scatter about the glass's.", "atoms_in_the_cell": {"Al": 9, "Hf": 14, "La": 11, "O": 62, "Si": 2}, "structure": {"method": "A learned potential's quench, last relaxed in r²SCAN+rVV10 by our DFT code.", "cubic_cell_side_angstrom": 10.995, "positions_angstrom": {"Al": [[8.9, 7.75, 4.2], [2.14, 10.97, 7.77], [10.6, 3.49, 7.26], [0.13, 7.83, 1.9], [9.79, 1.19, 5.36], [8.09, 4.17, 9.28], [0.95, 4.94, 2.06], [10.63, 3.97, 4.28], [3.25, 2.45, 7.15]], "Hf": [[0.14, 10.31, 3.25], [8.72, 5.59, 1.48], [7.37, 10.77, 3.62], [6.92, 9.62, 6.59], [5.36, 6.87, 6.17], [3.34, 3.44, 3.66], [2.72, 7.23, 3.73], [2.68, 0.92, 1.83], [2.08, 5.1, 6.92], [1.08, 9.75, 10.27], [4.95, 10.95, 9.2], [8.34, 5.76, 6.56], [3.16, 8.06, 8.21], [6.3, 6.59, 9.99]], "La": [[7.34, 3.13, 4.31], [8.98, 0.89, 8.89], [3.25, 6.26, 0.33], [10.95, 6.19, 9.71], [1.77, 2.71, 9.97], [3.7, 10.43, 4.98], [0.12, 8.56, 6.39], [9.47, 1.82, 1.35], [5.82, 2.79, 0.76], [8.41, 9.08, 0.75], [5.81, 6.06, 2.72]], "O": [[7.54, 2.68, 9.96], [1.32, 4.76, 0.35], [8.89, 9.54, 7.54], [3.8, 6.31, 7.19], [4.35, 7.94, 1.64], [9.2, 10.65, 2.67], [1.4, 6.71, 2.17], [6.48, 9.43, 2.25], [1.87, 6.47, 5.23], [1.91, 9.15, 3.72], [5.31, 5.17, 0.21], [3.3, 2.73, 1.47], [1.35, 3.9, 3.39], [4.59, 1.59, 10.08], [7.18, 6.88, 0.78], [10.07, 8.78, 9.8], [10.03, 1.88, 6.94], [5.4, 9.84, 10.89], [9.61, 6.97, 5.57], [1.91, 7.92, 10.13], [8.06, 6.71, 3.13], [8.97, 5.02, 10.54], [9.43, 6.99, 8.08], [6.66, 10.93, 8.14], [9.94, 2.33, 4.01], [2.31, 9.47, 6.7], [1.73, 1.69, 7.72], [4.09, 10.52, 2.15], [6.51, 5.34, 5.54], [4.61, 7.54, 4.46], [10.04, 7.05, 0.86], [10.26, 4.81, 2.58], [0.57, 10.38, 8.46], [8.07, 9.15, 4.8], [8.64, 0.15, 10.99], [0.68, 4.35, 8.39], [4.52, 7.33, 9.57], [5.29, 3.69, 3.29], [3.46, 5.51, 2.83], [10.55, 2.1, 10.29], [9.03, 4.49, 5.12], [1.43, 6.94, 7.81], [10.83, 10.75, 5.17], [0.74, 0.94, 2.34], [3.19, 3.84, 8.24], [3.09, 10.02, 9.07], [7.61, 4.04, 2.0], [5.9, 10.48, 5.04], [3.11, 1.41, 3.84], [4.95, 8.8, 7.08], [7.06, 1.43, 2.53], [8.06, 0.88, 5.25], [7.53, 8.24, 9.51], [10.36, 8.31, 3.39], [6.96, 5.38, 8.58], [0.48, 4.16, 5.88], [7.15, 7.56, 6.74], [0.37, 9.41, 1.22], [1.98, 0.41, 10.99], [3.25, 3.54, 5.71], [3.93, 0.76, 7.2], [9.07, 4.21, 7.81]], "Si": [[5.05, 9.42, 1.43], [8.92, 8.4, 8.7]]}}, "density": {"method": "The volume that VASP's r²SCAN+rVV10 gave after the learned potential's quench.", "known_error": "It was 4% from the measured density (root mean square) in 45 oxide glasses and dense films.", "g_per_cm3": 6.64}, "thermal_conductivity": {"method": "Calculated by the harmonic theory of Allen and Feldman, in r²SCAN+rVV10 without spin, by our plane-wave PAW DFT code. That relaxed the cell's atoms again at its volume, to 0.003 eV/Å, and found its force constants by perturbation theory, at 500 eV and Γ. They were interpolated to 4×4×4 wavevectors, with the long-ranged forces of the Born charges. A mode's diffusivity sums its couplings to the others by the heat flux, and we gave that sum's delta function a Gaussian's standard deviation of 1.1 meV, which is four spacings of the lower half of the modes. The modes have Bose–Einstein statistics, and the structure is frozen at every temperature. Anharmonicity, the long free paths of sound waves, any electrons' heat and a film's interfaces are left out.", "known_error": "It usually reads low, and it failed its check on films. For about 55 bulk oxide glasses at room temperature, it gave a median 0.8 of the measured value, and 0.65 to 1.1 for eight in ten. About a quarter of those were measured as diffusivities, which we multiplied by our own heat capacities. For 19 oxide and nitride films the median was 0.8 too, but that range was 0.5 to 1.6, and it predicted the changes between one laboratory's films no better than assuming none. In–Zn and In–Ga–Zn oxides read 0.45 to 0.75, and no oxide of Hf or Zr could be checked. Other temperatures are nearly unchecked, and the cold values can be much lower still, as Si₃N₄'s was at 100 K.", "at_300_k_w_per_m_k": 0.762, "along_x_y_and_z_at_300_k_w_per_m_k": [0.775, 0.739, 0.771], "by_temperature_w_per_m_k": {"100 K": 0.384, "150 K": 0.528, "200 K": 0.633, "250 K": 0.708, "300 K": 0.762, "400 K": 0.828, "500 K": 0.866, "600 K": 0.888}}, "dielectric_response": {"method": "Perturbation theory in r²SCAN+rVV10 by our DFT code, on a shifted 2×2×2 mesh, with the ions' part from the harmonic modes at Γ. One soft mode can dominate that part in a cell.", "known_error": "These weren't themselves checked against measurements. In 356 oxide cells both constants were a median 2% above those of a method in VASP, whose static constant erred by about 25% against measured oxides. That one was 1.6 to 1.8 times too high for five of nine films with much La or Zr, and only 0.4 to 0.6 of the four highest measured constants, those of Nb₂O₅, SrTa₂O₆, LaLuO₃ and a bismuth borate.", "electronic_dielectric_constant": 3.79, "static_dielectric_constant": 17.2, "mean_born_charges_e": {"Al": 2.8, "Hf": 4.69, "La": 4.12, "O": -2.3, "Si": 3.35}}, "run_times": ["r²SCAN+rVV10 relaxation, perturbation theory with a field and Allen–Feldman sums in our DFT code (98 atoms): 632 s on 16 vCPUs (AMD EPYC)."]}